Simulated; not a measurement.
{"formula": "Hg5Te4Se", "space_group": "R3m", "property": "surface energy and work function", "of": {"face": "(1 0 -1 1)", "terminations": ["half a plane of Hg, with Te at 0.20 Å, Hg at 0.81 Å, Te at 1.01 Å, Hg at 1.58 Å, Te at 1.78 Å, Hg at 2.39 Å and Se at 2.58 Å beneath it as cut", "half a plane of Hg, with Te at 0.58 Å, Hg at 0.78 Å and Se at 1.37 Å beneath it as cut"]}, "method": {"name": "r²SCAN+rVV10 on a slab", "program": "dft", "known_error": "In our r²SCAN tests, work functions were 0.2 eV too low on average and up to 0.7 (37 faces of 16 crystals), and five elements' mean surface energies within 21% of measurement; compounds' are untested."}, "notes": ["The surface stress is rough: in our test on one face of a metal, it went from 0.8 to 1.9 N/m with the mesh and the thickness.", "The cut leaves half of one plane on each side, and a face that ends in a whole plane can have very different values.", "The cut breaks 6.5 Hg–Te (2.81 to 2.84 Å) and 1.8 Hg–Se (2.73 Å) bonds per nm², for the two new faces together.", "The slab's two sides differ, so its energy and stress are their means, and any pair of numbers is in the order of the terminations.", "The slab is bare and stoichiometric. A learned potential (PET-OMat) chose its cut and starting positions, from which r²SCAN+rVV10 relaxed it, with its middle held. A reconstruction may have been missed, and no other thickness was tried.", "The values leave out spin–orbit coupling."], "caution": "Some of these results are doubtful; see the notes after them.", "values": {"mean_surface_energy_J_per_m2": 0.34, "work_function_eV": [4.92, 4.18], "mean_tensile_surface_stress_averaged_over_directions_N_per_m": 0.2, "outer_atoms_move_out_from_slab_middle_A": [{"Hg": -1.33}, {"Hg": -1.29}]}, "structure": {"cell": {"a": 4.564, "c": 55.823}, "sites": [["Hg", "3a", 0, 0, 0], ["Hg", "3a", 0, 0, 0.1968], ["Hg", "3a", 0, 0, 0.3942], ["Hg", "3a", 0, 0, 0.5983], ["Hg", "3a", 0, 0, 0.7953], ["Te", "3a", 0, 0, 0.1464], ["Te", "3a", 0, 0, 0.5478], ["Te", "3a", 0, 0, 0.7449], ["Te", "3a", 0, 0, 0.9492], ["Se", "3a", 0, 0, 0.3464]], "relaxed_in": "r²SCAN+rVV10", "starting_structure": "a calculated one from the Alexandria database", "slab": {"atoms": 60, "thickness_A": 11.8, "surface_cell": {"a": 9.13, "b": 18.79, "gamma": 97.0}}}, "ground_state": {"method": "r²SCAN+rVV10", "program": "dft", "energy_above_hull_meV_per_atom": 14, "magnetic_order": "none"}, "notes_on_the_results": {"notes": ["Relaxing forms new Hg–Te bonds of 3.05 Å in place of severed ones.", "It moves Hg atoms by up to 2.2 Å, so the values are of a face that has rearranged, and may no longer end as it was cut.", "The slab has a gap of 0.19 eV, at whose middle the Fermi level is taken.", "The atoms of so soft a crystal can stay where the learned potential left them, with forces under the limit, so the outer atoms' moves are unsure.", "Another cut of this face gives 0.32 J/m², as the mean of its two sides.", "The remaining notes are on the crystal's structure and ground state.", "The ground state's bands, in r²SCAN+rVV10, touch or overlap only slightly, and that functional can close a real gap."]}, "run_times": {"this_property": ["The learned potential PET-OMat, first guess at the structure, which DFT may not use (10 atoms): 12 s on 4 vCPUs (AMD EPYC).", "The learned potential PET-OMat, screening and relaxations of candidate slabs, 3 runs (at most 112 atoms): from 29 s (1 face) to 4.0 min (14 faces) on 16 vCPUs, summing to 6.8 min.", "r²SCAN+rVV10 relaxation in a fixed cell (50 atoms, 10 k-points, cell with vacuum, 4 steps): 7 s on one H100 GPU.", "r²SCAN+rVV10 relaxation in a fixed cell, 3 runs (cell with vacuum): from 18 s (10 atoms, 64 k-points, 6 steps) to 16 min (60 atoms, 8 k-points, 21 steps) on 16 vCPUs (AMD EPYC), summing to 21 min.", "r²SCAN+rVV10 single point, 5 runs: from 33 s (10 atoms, 576 k-points) to 4.9 min (60 atoms, 18 k-points, cell with vacuum) on 16 vCPUs (AMD EPYC), summing to 16 min.", "r²SCAN+rVV10 single point, 2 runs (10 atoms): 47 s (144 k-points, cell with vacuum) and 21 min (609 k-points) on 4 vCPUs (AMD EPYC).", "r²SCAN+rVV10 single point with band energies (50 atoms, 21 k-points, bands at 11 k-points, cell with vacuum): 10 s on one H100 GPU.", "r²SCAN+rVV10 single point with band energies, 2 runs (60 atoms, 18 k-points, bands at 10 k-points, cell with vacuum): 5.4 to 6.1 min each on 16 vCPUs (AMD EPYC).", "Together these used 16 vCPU-hours and 17 s of an H100.", "These runs were for 4 cuts of its faces together."]}}